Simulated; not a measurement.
{"formula": "BaSO4", "space_group": "Pnma", "property": "point defect", "of": {"defect": "Na on Ba's site"}, "method": {"name": "r²SCAN supercell at one k-point, searched from several starting structures in PBEsol, relaxed in VASP, given its energies by single points in our DFT code, corrected for its size, and set against HSE06's band edges", "program": "VASP 6.6.1 for the supercells' structures, with our DFT code for their energies, our DFT code for the band edges and the permittivity, and pydefect 0.10.1 for the correction", "known_error": "Twenty-four acceptors' levels were 0.26 eV from measured ones on average, and mostly too deep, and localised holes were up to 0.8 eV too deep; formation energies were 0.5 eV off for Schottky and Frenkel pairs, nearly all in halides, and a like calculation of neutral oxygen vacancies was 0.8 eV off. All those tests but the oxygen vacancies' had VASP's energies for the supercells, and not our DFT code's. The cells weren't relaxed again in our DFT code, which would usually change the energies only slightly. A capture's relaxation and emission peak are more sensitive to that."}, "notes": ["Charges from +1 to −1 were calculated, in a supercell of 96 atoms whose images lie 11.4 Å apart. There, at one mean-value k-point, away from Γ, VASP relaxed eight defect structures with PBEsol, and then, with r²SCAN, the best at each charge that the defect held. A relaxation stops, often at its first step in the second functional, once it is predicted to gain under 4 meV more in the first or 8 meV in the second, and that gain is counted. One that runs out of steps may have up to 50 meV left. The size correction (after Kumagai and Oba) uses a static permittivity of 8.5 to 16.0 by axis.", "The remaining notes are on the crystal's structure and ground state.", "The gap in r²SCAN is typically 20 to 30% too narrow, by our tests."], "caution": "Some of these results are doubtful; see the notes after them.", "structure": {"cell": {"a": 8.905, "b": 5.454, "c": 7.177}, "sites": [["Ba", "4c", 0.1845, 0.25, 0.1578], ["S", "4c", 0.0635, 0.25, 0.6906], ["O", "4c", 0.1851, 0.25, 0.5502], ["O", "4c", 0.4135, 0.25, 0.8941], ["O", "8d", 0.0807, 0.0291, 0.8115]], "relaxed_in": "r²SCAN", "starting_structure": "a measured one from the Crystallography Open Database"}, "values": {"host_band_gap_eV": 8.12, "stable_charges": [0, -1], "further_charges_may_be_stable": true, "transition_levels": [{"charges": "0/-1", "above_valence_band_eV": 1.69, "below_conduction_band_eV": 6.43, "kind": "hole localised at the defect"}], "formation_energy_with_fermi_level_at_valence_band_top_eV": {"0": 1.35, "-1": 3.04}, "formation_energy_with_fermi_level_in_mid_gap_eV": -1.02, "growth_for_these_energies": {"favours_the_defect": "most", "chemical_potentials_from_elements_at_0_K_eV": {"Na": -3.62, "Ba": -8.17}, "in_equilibrium_with": ["O₂ gas at 1000 K and 1 bar", "solid Na₂S₂O₇ from the Materials Project"]}, "unpaired_electrons": {"0": 1, "-1": 0}, "capture_of_a_carrier": {"charge_before": 0, "captures": "electron", "zero_phonon_line_eV": 6.43, "relaxation_energy_eV": 1.51, "mean_phonon_energy_meV": 75, "huang_rhys_factor": null, "classical_barrier_to_nonradiative_capture_eV": 4.0, "emission_peak_if_radiative_eV": 4.92, "emission_width_at_300_K_eV": 0.84}}, "ground_state": {"method": "r²SCAN", "program": "our DFT code", "energy_above_hull_meV_per_atom": 0, "magnetic_order": "none"}, "notes_on_the_results": {"notes": ["Aligned by the mean electrostatic potential, HSE06's valence-band top lies 0.84 eV below r²SCAN's, and its conduction-band bottom 0.32 eV above r²SCAN's, whose gap is 6.96 eV with the supercell's settings. Unless it is said below, a deep level stays put while those edges move, so its depth changes by that edge's shift.", "The formation energies and levels are from single points in our DFT code with r²SCAN, at the same k-point, on the structures that VASP relaxed: the perfect cell's and the defect's at charges of +1, 0 and −1, and also as the trapped hole distorts it. The elements' energies are our DFT code's too, as the chemical potentials are. The structures, the spins, the orbitals that decide which states count and the relaxation that follows a capture are VASP's. So are r²SCAN's own gap and band edges above, and the energy by which the perfect crystal traps a carrier, which therefore compares only roughly with the energies here.", "At the level (0/−1) the hole is localised on a pair of O that were 2.41 Å apart. Its energy is taken from the orbital that it empties, in the distorted cell with that orbital filled, since r²SCAN would spread it out, and moves with the valence-band top from r²SCAN to HSE06. It isn't known whether the defect can turn positive, since no starting structure put a second hole into the first one's distortion.", "At a charge of −1, it has 10 O at 2.49 to 3.43 Å, where Ba had 12 O at 2.78 to 3.33 Å (of which 2 O are now 3.18 Å away), and lies 0.3 Å off the site. At a charge of 0 the defect has the localised hole. It is shared by two O, which close from 2.41 to 2.22 Å and hold 54% and 35% of its orbital. Farther out, one Na at 4.93 Å moves most, by 0.30 Å.", "At a charge of 0 the defect can capture an electron from the conduction-band bottom, which frees 6.43 eV. The atoms then move, by 5.0 amu^½ Å in mass-weighted distance, and give 1.51 eV to phonons, so the emission peaks at 4.92 eV. Of that relaxation, 0.47 eV is the correction for the cell's size, mostly for the ions' polarisation beyond it. The motion and its forces are only those within the cell. By the forces that set off that motion, the phonons' mean energy is 75 meV, and so the Huang–Rhys factor is 20. That makes the band 0.80 eV wide at half its height in the cold, and 0.84 eV at 300 K. The two states' parabolas cross 4.0 eV up, which is the classical barrier to capture without light. Any error in HSE06's gap passes into these energies. Stiff modes rule the phonons' mean energy, and far softer ones the atoms' motion, so that Huang–Rhys factor can't be trusted. The electron is taken from its band's edge, though by this method it first traps itself in this crystal, by 2.20 eV, which would lower the zero-phonon line by as much. In our tests in GaN, this method's emission peaks were 0.15 to 0.9 eV too low.", "By this method a hole also traps itself in the perfect crystal, by 1.06 eV, so no more than the rest of its depth binds it to the defect.", "O₂ is taken as no richer than at 1000 K and 1 bar, and all else is at 0 K. With the Fermi level less than 5.08 eV below the conduction-band bottom its energy is below zero, so it would form until it had pushed the Fermi level back.", "Only the nearest neighbours are listed, so longer bonds may be left out. HSE06 often makes so wide a gap too narrow, by a few tenths of an eV or, in the widest, by over 2 eV, so levels may lie further from one edge or both than is given, and one just inside the true gap may be missed. The edges' error also passes into the formation energies of charged states, and of those with a shallow or localised carrier.", "The remaining notes are on the crystal's structure and ground state.", "Learned potentials relaxed some other structures of this formula and put them higher, and DFT didn't calculate them, so one may still be lower."]}, "run_times": {"this_property": ["Our DFT code, r²SCAN single point, 6 runs: from 12 s (24 atoms, 36 k-points) to 3.6 min (96 atoms, 1 k-point, spin-polarised) on 4 vCPUs, summing to 6.7 min.", "Our DFT code, HSE06 single point with band energies (24 atoms, 16 k-points, bands at 2 k-points): 74 s on 16 vCPUs (AMD EPYC).", "Our DFT code, r²SCAN single point with band energies, 2 runs (24 atoms, 64 k-points): 21 s (bands at 4 k-points) and 34 s (bands at 14 k-points) on 4 vCPUs.", "Our DFT code, r²SCAN DFPT Γ-point phonons, permittivity and Born charges with their ground state (24 atoms, 36 k-points, further k-points of its own for the field's response): 50 s on 16 vCPUs (AMD EPYC).", "pydefect, finite-size charge corrections, 19 runs: 2 to 4 s each on 4 vCPUs, summing to 44 s.", "Its runs, timed or not, include those on the perfect crystal, and any on an element, but not those behind its hull of competing phases."]}}